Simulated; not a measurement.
{"formula": "HoPt2", "space_group": "Fd-3m", "property": "optical response and colour of a metal", "method": {"name": "r²SCAN", "program": "our DFT code", "known_error": "In our tests on 21 metals, its reflectance near 633 nm missed the measured one by 4 percentage points in the median, but by 19 to 28 in copper, TiN and AuAl₂, and in an earlier test by 38 in VN."}, "notes": ["The spectrum is that of independent particles, without local fields or spin–orbit coupling. The free electrons' damping isn't calculated, but taken as 0.1 eV. The transitions between bands are smeared by 0.1 eV, and their lifetimes, which would smooth peaks and dips, are left out.", "A reflectance is a flat surface's at normal incidence, and the colour is that of its mirror reflection in daylight. They and ε are means over polarisations. The film is free-standing and has that mean ε, and the sunlight is AM1.5G. The sphere is far smaller than the wavelength, and a value for a range is a mean over photon energy.", "The 4f electrons of Ho are held in the core, so every transition from or to them is missing.", "The lowest plasmon is taken as the first energy at which ε₁ rises through zero with an ε₂ under 2, or under 5 if that zero is sharp. The strongest peak of energy loss can lie far higher. Over 8 eV ε₁ often grazes zero, so the plasmon can be many eV wide, and another zero could have counted. Its energy hasn't been tested against measurement.", "The remaining notes are on the crystal's structure and ground state.", "A real form can lie above another if it is made at high pressure or temperature. DFT can also misrank two forms, as r²SCAN puts rutile above anatase, and hcp Co above bcc.", "Ho is calculated as trivalent, with its 4f electrons held in the core, so their moment and levels are left out. Its PAW file is pslibrary's, regenerated with an added f projector that was set by agreement with VASP.", "The ground state's values with spin–orbit coupling are our DFT code's without it, plus the changes that VASP finds in r²SCAN, since our DFT code can't add it with our PAW files that hold 4f electrons in the core."], "values": {"unscreened_plasma_energy_of_free_electrons_eV": 3.88, "lowest_plasmon_eV": 12.34, "interband_onset_eV": null, "reflectance_percent": {"450 nm": 64, "550 nm": 62, "633 nm": 51, "650 nm": 49}, "permittivity_at_633_nm": {"ε1": 18, "ε2": 23}, "interband_ε2": {"0.5 eV": 43, "0.75 eV": 69, "1 eV": 33, "1.25 eV": 26, "1.5 eV": 17, "2 eV": 25, "3 eV": 14, "5 eV": 6.1}, "colour_CIELAB": {"L*": 82, "a*": -6, "b*": -4, "C*": 7}, "sunlight_absorbed_by_an_opaque_piece_percent": 41, "daylight_through_a_10_nm_film_percent": 12, "absorption_of_a_small_sphere_in_water_um2_per_um3": {"400 to 700 nm": 10, "700 to 1350 nm": 5.6}, "mean_interband_ε2_from_800_to_2500_nm": 38}, "structure": {"origin_choice": 2, "cell": {"a": 7.614}, "sites": [["Ho", "8a", 0.125, 0.125, 0.125], ["Pt", "16d", 0.5, 0.5, 0.5]], "relaxed_in": "r²SCAN", "starting_structure": "a measured one from the Crystallography Open Database"}, "ground_state": {"method": "r²SCAN", "program": "our DFT code", "energy_above_hull_meV_per_atom": 61, "magnetic_order_without_4f_moments": "none"}, "notes_on_the_results": {"notes": ["The mean ε₁ first rises through zero at 0.52 eV, but with an ε₂ of 54 that is too damped to count as a plasmon. The lowest zero that is sharp, or has little loss, is the plasmon at 12.34 eV.", "Up to 8 eV, the mean ε₂ of the transitions between bands has local peaks of 71 at 0.7 eV, 38 at 2.3 eV and 7.7 at 7.4 eV. It is already over 1 at 0.3 eV, the lowest energy that is looked at, so no onset is given. A clear window, in which it stays under 1 just above the plasmon, is looked for only where the plasmon lies under 5 eV.", "Between 0.5 and 5 eV, a small sphere of it in water absorbs with its most prominent peak at 1.48 eV, where its cross-section for each volume is 8.3 μm² per μm³ and ε is 1.6 + 18i. By 5 eV that cross-section has risen further, to 76. The sphere's plasmon needs ε₁ near −3.5 and a small ε₂.", "The remaining notes are on the crystal's structure and ground state.", "The crystal lies 61 meV per atom above another structure of this formula, one built by analogy in space group Cmcm."]}, "run_times": {"this_property": ["Our DFT code, r²SCAN single point with independent-particle optics (6 atoms, 8×8×8 k-mesh, 63 empty bands): 3.3 min on 4 vCPUs (AMD EPYC)."]}}